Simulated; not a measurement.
{"formula": "Re3S4Br", "space_group": "P2_1/c", "property": "surface energy and band edges", "of": {"face": "(0 1 1)", "termination": "Br, with S at 0.95 Å beneath it as cut"}, "method": {"name": "r²SCAN on a slab, with HSE06 for the band edges that are marked so", "program": "dft", "known_error": "In our tests on ten faces, ionisation energies were on average 0.4 eV off in HSE06 and 0.8 in r²SCAN, and up to 1.1 and 1.7 too low (MgO), and seven faces' affinities 0.3 and 0.4 eV off on average, and up to 0.9 and 1.2; the surface energy is untested."}, "notes": ["The band edges are the crystal's own, and leave out the face's states in the gap.", "The cut breaks 2.0 Re–Br (2.62 Å) bonds per nm², for the two new faces together.", "The slab is bare and stoichiometric. A learned potential (PET-OMat) chose its cut and starting positions, from which r²SCAN relaxed it, with its middle held. A reconstruction may have been missed.", "The values leave out spin–orbit coupling.", "The remaining notes are on the crystal's structure and ground state.", "The gap in r²SCAN is typically 20 to 30% too narrow, by our tests."], "structure": {"cell": {"a": 6.411, "b": 11.577, "c": 11.274, "beta": 113.61}, "sites": [["Re", "4e", 0.0328, 0.064, 0.1555], ["Re", "4e", 0.0346, 0.1445, 0.9425], ["Re", "4e", 0.3065, 0.5225, 0.5617], ["S", "4e", 0.2234, 0.7121, 0.4685], ["S", "4e", 0.2745, 0.0582, 0.8479], ["S", "4e", 0.2838, 0.5948, 0.7542], ["S", "4e", 0.347, 0.1694, 0.1489], ["Br", "4e", 0.0975, 0.1416, 0.3859]], "relaxed_in": "r²SCAN", "starting_structure": "a calculated one from the Materials Project", "slab": {"atoms": 96, "thickness_A": 23.1, "surface_cell": {"a": 6.41, "b": 15.63, "gamma": 83.0}}}, "values": {"surface_energy_J_per_m2": 0.22, "ionisation_energy_eV": 6.55, "electron_affinity_eV": 4.65, "ionisation_energy_hse06_eV": 6.94, "electron_affinity_hse06_eV": 4.44, "gap_at_face_eV": 0.86, "filled_surface_states_above_valence_top_eV": 0.34, "empty_surface_states_below_conduction_bottom_eV": 0.71, "tensile_surface_stress_averaged_over_directions_N_per_m": 0.1, "outer_atoms_move_out_from_slab_middle_A": {"Br": 0.02}}, "ground_state": {"method": "r²SCAN", "program": "dft", "energy_above_hull_meV_per_atom": 0, "magnetic_order": "none"}, "notes_on_the_results": {"notes": ["Another cut of this face gives 0.23 J/m²."]}, "run_times": {"this_property": ["The learned potential PET-OMat, first guess at the structure, which DFT may not use (32 atoms): 9 s on 4 vCPUs (AMD EPYC).", "The learned potential PET-OMat, screening and relaxations of candidate slabs, 4 runs: from 2.0 min (at most 128 atoms, 1 face) to 11 min (at most 200 atoms, 1 face) on 16 vCPUs (AMD EPYC), summing to 25 min.", "r²SCAN relaxation in a fixed cell, 10 runs (cell with vacuum): from 14 s (32 atoms, 6 k-points, 5 steps) to 2.4 min (96 atoms, 8 k-points, 5 steps) on 16 vCPUs, summing to 9.9 min.", "r²SCAN single point, 15 runs: from 14 s (32 atoms, 32 k-points) to 2.2 min (96 atoms, 10 k-points, cell with vacuum) on 16 vCPUs (Intel Xeon), summing to 12 min.", "r²SCAN single point, 4 runs (32 atoms, cell with vacuum): from 38 s (4 k-points) to 1.7 min (8 k-points) on 4 vCPUs (Intel Xeon), summing to 4.3 min.", "r²SCAN single point with band energies, 5 runs (cell with vacuum): from 76 s (64 atoms, 8 k-points, bands at 14 k-points) to 3.5 min (96 atoms, 10 k-points, bands at 17 k-points) on 16 vCPUs (Intel Xeon), summing to 12 min.", "r²SCAN single point with band energies, 2 runs (32 atoms, 12 k-points, bands at 1 k-point): 24 s each on 4 vCPUs (Intel Xeon).", "HSE06 single point with band energies (32 atoms, 12 k-points, bands at 2 k-points): 56 s on 32 vCPUs (Intel Xeon).", "HSE06 single point, 5 runs (cell with vacuum): from 42 s (32 atoms, 4 k-points) to 8.7 min (64 atoms, 6 k-points) on 16 vCPUs (Intel Xeon), summing to 20 min.", "Together these used 22 vCPU-hours.", "These runs were for 5 cuts of its faces together."]}}